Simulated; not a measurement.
{"formula": "BaSnS2", "space_group": "P2_1/c", "property": "relaxed structure and ground state", "method": {"name": "r²SCAN", "program": "VASP 6.6.1", "in_general": "The crystal is relaxed with density functional theory in VASP, a plane-wave PAW code, using r²SCAN, a meta-GGA functional, with spin. DFT starts from a learned potential's guess (PET-MAD or PET-OMat) where that lies near the starting structure, and from the starting structure too where the guess goes far. A few collinear magnetic orders are tried wherever a moment survives, and the relaxation keeps the starting symmetry unless such an order lowers it. All this is at 0 K, for perfectly ordered crystals, without zero-point energy, spin–orbit coupling, a Hubbard U or long-range dispersion forces. VASP gives the energies, forces and stresses, and our own optimiser moves the atoms and the cell, with the stress corrected for the finite cutoff."}, "structure": {"cell": {"a": 6.123, "b": 12.345, "c": 6.314, "beta": 95.91}, "sites": [["Ba", "4e", 0.0554, 0.1214, 0.2575], ["Sn", "4e", 0.4624, 0.6313, 0.7103], ["S", "4e", 0.12, 0.1235, 0.7635], ["S", "4e", 0.4333, 0.664, 0.1148]], "relaxed_in": "r²SCAN", "starting_structure": "a measured one from the Crystallography Open Database", "before_relaxation": {"space_group": "P2_1/c", "cell": {"a": 6.085, "b": 12.14, "c": 6.236, "beta": 97.06}, "sites": [["Ba", "4e", 0.0567, 0.1204, 0.2589], ["Sn", "4e", 0.4588, 0.6307, 0.6982], ["S", "4e", 0.1249, 0.1239, 0.7668], ["S", "4e", 0.4301, 0.6619, 0.1084]]}}, "values": {"volume_Å3_per_atom": 29.67, "density_g_per_cm3": 4.48, "formation_energy_eV_per_atom": -1.51, "cohesive_energy_eV_per_atom": 4.29, "band_gap_eV": 1.94, "least_direct_gap_eV": 2.02, "magnetic_order": "none"}, "measured": ["Measured at an unlisted temperature: a = 6.085 Å, b = 12.140 Å, c = 6.236 Å and β = 97.06° (Iglesias and Steinfink, Acta Crystallographica B 29, 1480, 1973; COD 2106986). The relaxed volume is 3.8% larger. In the measured cell, the relaxed fractional coordinates put every atom within 0.08 Å of its measured place."], "notes_on_the_results": {"notes": ["Relaxed BaSnS₂: space group P2_1/c, 16 atoms in the primitive cell, 29.67 Å³ per atom, 4.48 g/cm³", "Neighbours: Ba has 6 S at 3.17 to 3.22 Å. Sn has 3 S (1 at 2.55, 1 at 2.60 and 1 at 2.61 Å) [SnS₃ trigonal pyramid]. S1 has 1 Sn at 2.55 Å and 4 Ba (1 at 3.17, 2 at 3.18 and 1 at 3.21 Å). S2 has 2 Sn at 2.60 and 2.61 Å (112° apart) and 2 Ba at 3.20 and 3.22 Å.", "Formation energy: −1.510 eV per atom, from bcc Ba (space group Im-3m), grey Sn (space group Fd-3m) and orthorhombic S₈ (space group Fddd).", "Magnetism: no moments survive from a start with parallel spins.", "Band gap (r²SCAN): 1.94 eV, indirect, from a point near k = (0.48, 0, −0.33) to the zone-boundary point k = (0.5, 0, 0). The least direct gap is 2.02 eV, at the zone-boundary point k = (0.5, 0, 0). Here k is in the reciprocal axes of the conventional cell."]}, "run_times": {"this_calculation": ["VASP, r²SCAN single point (16 atoms, 12 k-points, spin-polarised, light settings): 6.8 min on 4 vCPUs (AMD EPYC).", "VASP, r²SCAN single point (16 atoms, 48 k-points): 4.4 min on 16 vCPUs (AMD EPYC).", "The learned potential PET-OMat, finite-difference Hessian to precondition DFT's relaxation (16 atoms): 10 s on 4 vCPUs (AMD EPYC).", "VASP, r²SCAN relaxation (16 atoms, 12 k-points, 4 steps): 16 min on 16 vCPUs (Intel Xeon).", "VASP, r²SCAN single point with band energies (16 atoms, 18 k-points, bands at 134 k-points): 47 min on 16 vCPUs (Intel Xeon).", "Together these used 18 vCPU-hours."]}}